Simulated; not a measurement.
{"property": "adsorption energy", "adsorbate": "Cl", "adsorbate_name": "chlorine atom", "adsorbate_formula": "Cl", "surface": "bare monoclinic HfO₂(-111)", "series": ["Adsorption of single atoms on bare monoclinic HfO₂(-111), changing the element", "Adsorption of Cl on bare oxides, changing the oxide", "Adsorption of Cl on bare HfO₂, changing its form and face", "Adsorption of Cl on monoclinic HfO₂(-111), changing how the surface is ended"], "definition": "The energy of the slab with one adsorbate, less those of the relaxed clean slab and the free adsorbate, so that a negative one means binding. It has no zero-point, thermal or spin–orbit term.", "method": "Plane-wave PAW DFT, with a dipole correction and Gaussian smearing of 0.01 eV, extrapolated to none. r²SCAN+rVV10 relaxed the slabs at a cutoff of 570 eV with the Γ point. rev-vdW-DF2, RPBE-D3, HSE06-D3 and ωB97M-V are self-consistent single points on those structures, at 510 eV (570 for ωB97M-V). D3 is the dftd3 library's, with zero damping for RPBE and Becke–Johnson damping for HSE06. The free adsorbate is in a box, at Γ. The DFT code's cutoffs are the middle of a smooth edge, and its single points have its search for lower electronic states. Its runs with the adsorbate are spin-polarised, with the total moment held.", "slab": "The slab was cut from the bulk crystal, with 3 trilayers, of which the lowest is held. Its back is bare and relaxed. Its cell has 72 O and 36 Hf, and one adsorbate on one side, which is 0.76 per nm².", "search": "The learned potential PET-MAD with D3 and another learned potential proposed poses from 128 starts and 32 further moves. DFT took a few steps in 10 trials, and went on to relax 3. The search didn't look for reactions with the surface or for sites beneath it, which may lie lower. Starts were put in contact, so a barrier may lie between the gas and a structure here.", "known_errors": "Against 25 measured energies of small molecules on bare MgO, TiO₂ and ZnO, r²SCAN+rVV10 passed our check. It missed them by 0.12 eV on average (20% of their mean), always binding too strongly, and changes between like cases by 0.08 eV (23%). The other methods' errors in the energies were 9% in rev-vdW-DF2, 17% in RPBE-D3, 24% in HSE06-D3 and 19% in ωB97M-V. None of those adsorbates had Cl, so this case counts as unchecked. In 76 adsorptions of molecules on silicon and, less often, its oxide and nitride, mostly weak ones, the mean differences from our values corrected to CCSD(T) were 8% (0.05 eV) for r²SCAN+rVV10, 10% for rev-vdW-DF2, 12% for ωB97M-V, 15% for RPBE-D3 and 17% for HSE06-D3. In 70 random cases, two searches that were at least as thorough as this one differed by over 0.05 eV in five (by up to 1.2 eV, or about 50%), and in a sixth only one of them found a minimum with the molecule whole. So a lower structure is missed in a few per cent or more. In 25 cases, 1.3 to 2 times the area moved the energy by 0.02 eV on average (1%), and 0.19 at most. In 27 cases on nine crystalline faces, a slab half as thick again moved it by 0.01 eV on average (1%) and 0.08 at most, but on rutile TiO₂(110) the thickness moved it by up to 0.3 eV (12%).", "adsorption_energy_eV": {"r²SCAN+rVV10": -1.74, "rev-vdW-DF2": -1.5, "RPBE-D3": -1.31, "HSE06-D3": -1.58, "ωB97M-V": -1.51}, "the_same_from_half_of_Cl2_eV": {"r²SCAN+rVV10": -0.43, "rev-vdW-DF2": -0.08, "RPBE-D3": -0.01, "HSE06-D3": -0.27, "ωB97M-V": -0.26}, "in_r²SCAN+rVV10": {"geometry": {"about": "A bond here is a distance within 0.4 Å of the sum of two covalent radii, or 0.3 Å with H.", "binding": "It is bonded to 2 Hf of the surface.", "bonds_to_the_surface": {"adsorbate Cl to surface Hf (which had bonds to 6 O)": {"ang": [2.53, 3.04], "bond_index_ICOBI": [0.59, 0.2]}}, "height_of_its_lowest_Cl_over_the_outermost_O_ang": 0.85, "largest_move_in_the_slab_but_for_H_ang": {"O": 0.42}, "shortest_distance_to_its_periodic_images_ang": 11.87}, "parts_of_the_energy_eV": {"straining_the_slab": 2.11, "joining_the_two_in_those_shapes": -3.85}, "rVV10's_term_within_the_whole_eV": -0.21, "bader_charges_e": {"net_on_the_adsorbate's_atoms": -0.71, "at_its_closest_bonds_before_and_after": {"surface Hf (which had bonds to 6 O)": [2.69, 2.69]}}, "shift_of_the_vacuum_level_on_adsorption_eV": 0.27, "moments_muB": {"free_adsorbate": 1.0, "clean_slab": 0.0, "slab_with_the_adsorbate": 1.0, "of_which_on_the_adsorbate_by_hirshfeld": 0.0, "largest_on_an_atom_of_the_slab": {"O": 0.79}}, "vibrations": {"about": "Harmonic and unscaled. The slab is fixed but for atoms bonded to the adsorbate (unless 6.5 or more times as heavy as their partner), so some modes are partly the slab's. The zero-point change is with all of it fixed. The adsorbed list has only modes with over 12% of their kinetic energy on the adsorbate. Modes against the surface are rough, and those under 100 cm⁻¹ aren't listed.", "adsorbed_per_cm": [275], "change_of_zero_point_energy_on_adsorption_eV": 0.03}, "other_relaxed_structures": [{"binding": "It is bonded to 1 Hf of the surface.", "closest_bonds": ["adsorbate Cl to surface Hf (which had bonds to 6 O), 2.60 Å"], "energy_from_the_same_zero_eV": -1.49}], "structure": {"about": "In Å, from the slab's nearest atom, with z along the outward normal.", "cell_ang": [[11.87, 0.0, 0.0], [-4.945, 11.033, 0.0], [0.0, 0.0, 26.0]], "adsorbate": ["Cl 0.49 1.18 2.19"], "nearest_atoms_of_the_slab": ["Hf 0.00 0.00 0.00", "O 2.08 -0.53 0.57", "O 1.95 3.38 0.78", "O -1.23 1.80 -0.22", "Hf 2.93 1.46 0.40", "O 1.23 1.52 -0.84", "Hf 0.03 3.41 -0.10", "O -1.93 -0.52 0.42", "O -1.07 4.20 1.31", "Hf -3.16 1.21 0.11"]}}, "orbital_levels_from_the_vacuum_eV": {"about": "A thin slab's edges differ from a thick crystal's, and may be those of either face. An empty level within 1.2 eV of the vacuum is left out.", "r²SCAN+rVV10": {"clean_slab_over_the_whole_zone": {"highest_filled": -6.84, "lowest_empty": -2.36}, "free_adsorbate": {"highest_filled": -8.41, "lowest_empty": -7.13}, "clean_slab_on_the_mesh": {"highest_filled": -6.86, "lowest_empty": -2.3}, "with_the_adsorbate_on_the_mesh": {"highest_filled": -7.13, "lowest_empty": -6.06, "shares_of_those_on_the_adsorbate": [0.0, 0.0]}}, "HSE06": {"clean_slab_over_the_whole_zone": {"highest_filled": -7.52, "lowest_empty": -1.91}, "free_adsorbate": {"highest_filled": -9.18, "lowest_empty": -6.64}, "with_the_adsorbate_on_the_mesh": {"highest_filled": -7.79, "lowest_empty": -5.46, "shares_of_those_on_the_adsorbate": [0.29, 0.0]}}}, "runs_below": "They are those on the slab with its adsorbate, and any that ran out of memory. The references' had like inputs, and are left out with their warnings. The first steps were stopped after six on purpose, which the DFT code can call a failure.", "run_times": ["relaxations with a learned potential, and not DFT, 2 runs (109 atoms): 1 to 11 s each on one shared H100.", "anneals by molecular dynamics, and relaxations with a learned potential, and not DFT (109 atoms): 35 s on one shared H100.", "search for poses with the learned potential PET-MAD-S 1.6.0 and D3 (109 atoms): 543 s on 16 vCPUs (AMD EPYC).", "r²SCAN+rVV10 first steps from several poses in the DFT code, 3 runs (109 atoms): 334 to 856 s each on 8 vCPUs (AMD EPYC).", "r²SCAN+rVV10 relaxation, 3 runs (109 atoms): 109 to 154 s each on 8 vCPUs (AMD EPYC).", "r²SCAN+rVV10 forces at displaced structures, for vibrations, in the DFT code (109 atoms): 1,063 s on 8 vCPUs (AMD EPYC).", "r²SCAN+rVV10 single point, 2 runs (109 atoms): 228 to 356 s each on 8 vCPUs (AMD EPYC).", "rev-vdW-DF2 and RPBE single points (109 atoms): 180 s on 8 vCPUs (AMD EPYC).", "HSE06 single point (109 atoms): 37 s on one H200.", "ωB97M-V single point (109 atoms): 99 s on one H100."]}